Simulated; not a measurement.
{"reaction": "[GaCl2(NEt2)]2 → 2 GaCl2(NEt2)", "what": "Splitting the dimer of dichloro(diethylamido)gallium, in the gas", "ligands": {"NEt2": "diethylamido"}, "about": "Each species is calculated as one uncharged molecule in vacuum, in its lowest form found, whatever its form in a real solid, liquid or vapour. Molecules are chosen to fill series, and some have never been made.", "series": ["Splitting the dimer of MCl2(NEt2), in the gas", "Splitting the dimer of Ga(NEt2)Z2, in the gas", "Splitting the dimer of GaCl2Z, in the gas"], "method": {"program": "The DFT code, in Gaussian basis sets, with all electrons and scalar relativity (X2C).", "structures": "Shapes, conformers and spins were searched with the learned potential OrbMol-v2. The lowest few of each spin were then relaxed in PBE0-D3(BJ), which also gave the harmonic vibrations. That used x2c-TZVPPall on C and H, and the energies' basis on other atoms.", "energies": "Single points on those structures, each with a search for lower electronic states, in x2c-TZVPPall (quadruple zeta from K on) with added diffuse functions, and with no counterpoise correction. Open shells are unrestricted, and so is a singlet where that lowers it. Each species has the spin that is lowest in ωB97M-V, which is the main method. ωB97M(2) is a double hybrid.", "CCSD(T)": "On restricted Hartree–Fock orbitals, in x2c-TZVPPall, plus MP2's change on going to x2c-QZVPPall with added diffuse functions. Hf to Hg instead have cc-pwCVTZ-PP and cc-pwCVQZ-PP, with core potentials. The valence is correlated, with any shells just under it, and the rest is frozen. It isn't extrapolated to a complete basis.", "thermal_terms": "An ideal gas at 1 bar, of rigid rotors with PBE0-D3(BJ)'s unscaled harmonic vibrations. The entropy of modes under about 100 cm⁻¹ is damped by Grimme's formula. Only one conformer counts, so entropies and free energies of floppy molecules are rough. All the methods share these terms, and the spin–orbit shift.", "charges_and_bond_orders": "Intrinsic charges and spin populations come from the DFT code's own form of intrinsic atomic orbitals, and bond orders are Wiberg–Mayer indices in similar orbitals.", "spin_orbit_coupling": "Only degenerate radicals' first-order lowering is counted, from their PBE0 orbitals, or for a free atom from the DFT code's built-in PBE atom."}, "check_against_measurements": "This reaction counts as unchecked, as the check had too few cases like it. On 20 measured enthalpies of splitting dimers (halides of Li, Na, K, Al, Ga, In, Sn and Fe, and Al2Me6), ωB97M-V is off by a mean of 5 kJ/mol (3.1%), and passes the marks that were set beforehand.", "check_of_the_search": "Of 139 random reactions that were searched again, with 2.5 times the effort and other random starts, 0 of 263 species and 2 of 32 saddles came out over 4 kJ/mol lower. The largest fall in a barrier was 41 kJ/mol (13%). The reaction enthalpies moved by a mean of 0.1 kJ/mol (0.04%). That leaves out 1 whose repeat hadn't ended.", "products_less_reactants": {"enthalpy_at_298_K_kJ_per_mol": {"ωB97M-V": 245.8, "PBE0-D3(BJ)": 236.8, "r²SCAN-D4": 236.8, "ωB97M(2)": 247.9, "CCSD(T)": 249.4}, "agreement": "The 5 values agree on its sign. They span 13 kJ/mol, or 5% of ωB97M-V's.", "its_parts_kJ_per_mol": {"ωB97M-V electronic energy": 255.2, "spin–orbit shift": 0.0, "PBE0-D3(BJ) zero-point energy": -12.7, "heating to 298 K": 3.3}, "PBE0-D3(BJ)_entropy_at_298_K_J_per_mol_K": 244, "ωB97M-V_Gibbs_energy_at_1_bar_kJ_per_mol": {"298 K": 173, "500 K": 127, "700 K": 83}, "D3(BJ)_dispersion's_part_of_PBE0's_value_kJ_per_mol": 52.6}, "ceilings_on_the_rate": {"method": "A rough ceiling, as no path was searched: the equilibrium constant, times the rate at which the two products would rejoin if every collision of hard spheres 5 Å across did so, and at most kT/h. A barrier to rejoining, a change of spin or the need to line up makes the real rate lower, perhaps by powers of ten. It's the forward rate alone, in the high-pressure limit, so a small molecule at a reactor's pressure can be far slower, and a surface far faster. The rates aren't checked against measurements, and an error of 10 kJ/mol changes one 8-fold at 300 °C. The methods share their entropies, whose error can be tenfold too, and isn't in the spread.", "200 °C": {"log10_of_the_rate_per_s": {"ωB97M-V": -5.4, "PBE0-D3(BJ)": -4.4, "r²SCAN-D4": -4.4, "ωB97M(2)": -5.6, "CCSD(T)": -5.8}, "spread_across_methods_in_powers_of_ten": 1.4, "in_ωB97M-V": {"set_by": "the products' parting", "ΔH_kJ_per_mol": 244, "log10_of_the_prefactor_of_exp(−ΔH/RT)_per_s": 21.5}}, "300 °C": {"log10_of_the_rate_per_s": {"ωB97M-V": -0.9, "PBE0-D3(BJ)": 0.0, "r²SCAN-D4": 0.0, "ωB97M(2)": -1.0, "CCSD(T)": -1.2}, "spread_across_methods_in_powers_of_ten": 1.2, "in_ωB97M-V": {"set_by": "the products' parting", "ΔH_kJ_per_mol": 242, "log10_of_the_prefactor_of_exp(−ΔH/RT)_per_s": 21.2}}, "400 °C": {"log10_of_the_rate_per_s": {"ωB97M-V": 2.3, "PBE0-D3(BJ)": 3.0, "r²SCAN-D4": 3.0, "ωB97M(2)": 2.1, "CCSD(T)": 2.0}, "spread_across_methods_in_powers_of_ten": 1.0, "in_ωB97M-V": {"set_by": "the products' parting", "ΔH_kJ_per_mol": 241, "log10_of_the_prefactor_of_exp(−ΔH/RT)_per_s": 21.0}}}, "species": [{"species": "[GaCl2(NEt2)]2", "name": "dichloro(diethylamido)gallium dimer", "formula": "C8H20Cl4Ga2N2", "spin": "singlet", "starts_relaxed": {"by the learned potential": 80, "by DFT, until clearly higher": 2}, "in_PBE0-D3(BJ)": {"bonds_to_the_centre": [{"ligand": "Cl", "count": 4, "distances_Å": {"Ga–Cl": 2.147}, "bond_order": 0.91, "relaxed_force_constant_N_per_m": 226, "ligand's_intrinsic_charge_e": -0.34}, {"ligand": "NEt2", "count": 2, "binds": "bridging", "distances_Å": {"Ga–N": [1.994, 1.994]}, "sum_of_those_bonds'_orders": 1.13, "ligand's_intrinsic_charge_e": -0.11}], "angles_degrees": {"Cl–Ga–Cl": [116], "Cl–Ga–N": [112], "N–Ga–N": [90]}, "distance_between_the_centres_Å": 2.82, "bond_order_between_the_centres": 0.05, "centre's_charge_e": {"intrinsic": 0.79, "Bader": 1.66}, "dipole_moment_D": 0.05, "highest_filled_level_eV": -8.15, "orbital_gap_eV": 7.42, "zero_point_energy_kJ_per_mol": 757.2, "entropy_at_298_K_J_per_mol_K": 657, "strongest_harmonic_infrared_bands_[cm⁻¹,km/mol]": [[378, 90], [426, 137], [616, 122], [1419, 85], [3141, 126]], "atoms_Å": "Ga 0.000 0.000 0.000; Cl 1.866 0.551 -0.908; Cl -1.181 -1.436 -1.089; C -1.166 4.093 0.714; C -0.416 2.874 0.220; N -1.078 1.587 0.543; C -2.482 1.524 0.067; C -2.643 1.809 -1.411; H -2.118 4.229 0.201; H -0.562 4.982 0.530; H -1.353 4.039 1.787; H -0.265 2.933 -0.860; H 0.579 2.850 0.666; H -3.086 2.219 0.656; H -2.859 0.526 0.292; H -3.683 1.642 -1.695; H -2.394 2.839 -1.665; H -2.026 1.143 -2.016; Ga -0.878 1.067 2.458; Cl -2.748 0.502 3.347; Cl 0.289 2.504 3.562; C 0.314 -3.020 1.745; C -0.441 -1.806 2.244; N 0.209 -0.514 1.915; C 1.615 -0.439 2.382; C 1.790 -0.724 3.859; H 1.274 -3.147 2.247; H -0.280 -3.914 1.938; H 0.488 -2.967 0.669; H -0.582 -1.865 3.326; H -1.440 -1.790 1.807; H 2.222 -1.127 1.788; H 1.982 0.563 2.156; H 2.830 -0.547 4.135; H 1.552 -1.757 4.112; H 1.171 -0.064 4.469"}}, {"species": "GaCl2(NEt2)", "name": "dichloro(diethylamido)gallium", "formula": "C4H10Cl2GaN", "spin": "singlet", "starts_relaxed": {"by the learned potential": 32, "by DFT, until clearly higher": 3}, "in_PBE0-D3(BJ)": {"bonds_to_the_centre": [{"ligand": "Cl", "count": 2, "distances_Å": {"Ga–Cl": 2.12}, "bond_order": 0.97, "relaxed_force_constant_N_per_m": 250, "ligand's_intrinsic_charge_e": -0.31}, {"ligand": "NEt2", "count": 1, "distances_Å": {"Ga–N": 1.786}, "bond_order": 1.01, "relaxed_force_constant_N_per_m": 414, "ligand's_intrinsic_charge_e": -0.22}], "angles_degrees": {"Cl–Ga–Cl": [119], "Cl–Ga–N": [121]}, "centre's_charge_e": {"intrinsic": 0.84, "Bader": 1.61}, "dipole_moment_D": 2.96, "highest_filled_level_eV": -6.85, "orbital_gap_eV": 5.74, "zero_point_energy_kJ_per_mol": 372.2, "entropy_at_298_K_J_per_mol_K": 450, "strongest_harmonic_infrared_bands_[cm⁻¹,km/mol]": [[447, 89], [1058, 68], [1223, 98], [3025, 64], [3128, 110]], "atoms_Å": "Ga 0.000 0.000 0.000; Cl -0.185 1.971 -0.758; Cl 0.972 -0.283 1.863; C -0.394 -1.609 -3.375; C -1.285 -1.225 -2.205; N -0.648 -1.392 -0.912; C -0.564 -2.747 -0.396; C -1.871 -3.256 0.188; H 0.492 -0.973 -3.405; H -0.064 -2.647 -3.306; H -0.930 -1.493 -4.320; H -1.591 -0.182 -2.315; H -2.209 -1.815 -2.233; H 0.211 -2.783 0.373; H -0.227 -3.417 -1.195; H -2.676 -3.237 -0.548; H -1.761 -4.286 0.533; H -2.175 -2.642 1.038"}}], "notes_on_the_results": {"remarks": ["The dimer is bridged by 2 NEt2."]}, "run_times": ["search over shapes, conformers and spins, with the learned potential OrbMol-v2, 2 runs (18 to 36 atoms): 145 to 1,137 s each on 4 vCPUs (AMD EPYC).", "PBE0-D3(BJ) relaxations and vibrations, in the DFT code (36 atoms): 1,089 s on 16 vCPUs (AMD EPYC).", "single points in four functionals, with PBE0's charges and bond orders, in the DFT code (36 atoms): 294 s on 16 vCPUs (AMD EPYC).", "PBE0-D3(BJ) relaxations and vibrations, in the DFT code (18 atoms): 371 s on 8 vCPUs (AMD EPYC).", "single points in four functionals, with PBE0's charges and bond orders, in the DFT code (18 atoms): 128 s on 8 vCPUs (AMD EPYC).", "CCSD(T) in a triple-zeta basis, and MP2 in a quadruple-zeta one, in the DFT code (36 atoms): 151 s on one H200.", "CCSD(T) in a triple-zeta basis, and MP2 in a quadruple-zeta one, in the DFT code (18 atoms): 398 s on 16 vCPUs (AMD EPYC)."]}